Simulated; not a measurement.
{"formula": "Ta2NiPd6", "space_group": "P4_2/mnm", "property": "optical response and colour of a metal", "method": {"name": "r²SCAN", "program": "dft", "known_error": "In our tests on 21 metals, its reflectance near 633 nm missed the measured one by 4 percentage points in the median, but by 19 to 28 in copper, TiN and AuAl₂, and in an earlier test by 38 in VN."}, "notes": ["The spectrum is that of independent particles, without local fields or spin–orbit coupling. The free electrons' damping isn't calculated, but taken as 0.1 eV. The transitions between bands are smeared by 0.1 eV, and their lifetimes, which would smooth peaks and dips, are left out.", "A reflectance is a flat surface's at normal incidence, and the colour is that of its mirror reflection in daylight. They and ε are means over polarisations. The film is free-standing and has that mean ε, and the sunlight is AM1.5G. The sphere is far smaller than the wavelength, and a value for a range is a mean over photon energy.", "The lowest plasmon is taken as the first energy at which ε₁ rises through zero with an ε₂ under 2, or under 5 if that zero is sharp. The strongest peak of energy loss can lie far higher. Over 8 eV ε₁ often grazes zero, so the plasmon can be many eV wide, and another zero could have counted. Its energy hasn't been tested against measurement."], "values": {"unscreened_plasma_energy_of_free_electrons_eV": 3.2, "least_unscreened_plasma_energy_over_polarisations_eV": 3.09, "polarisation_of_plasmon_and_onset": "none, as they are those of the mean ε", "lowest_plasmon_eV": 10.06, "interband_onset_eV": null, "reflectance_percent": {"450 nm": 57, "550 nm": 56, "633 nm": 55, "650 nm": 55}, "permittivity_at_633_nm": {"ε1": 7.2, "ε2": 27}, "interband_ε2": {"0.5 eV": 63, "0.75 eV": 45, "1 eV": 41, "1.25 eV": 29, "1.5 eV": 31, "2 eV": 27, "3 eV": 23, "5 eV": 8.9}, "colour_CIELAB": {"L*": 79, "a*": 0, "b*": -1, "C*": 1}, "sunlight_absorbed_by_an_opaque_piece_percent": 42, "daylight_through_a_10_nm_film_percent": 16, "width_of_hyperbolic_range_eV": 0.0, "absorption_of_a_small_sphere_in_water_um2_per_um3": {"400 to 700 nm": 9.4, "700 to 1350 nm": 3.9}, "mean_interband_ε2_from_800_to_2500_nm": 39}, "structure": {"cell": {"a": 8.273, "c": 3.885}, "sites": [["Ta", "4f", 0.3338, 0.3338, 0], ["Ni", "2a", 0, 0, 0], ["Pd", "4g", 0.3411, 0.6589, 0], ["Pd", "8i", 0.0024, 0.6757, 0]], "relaxed_in": "r²SCAN", "starting_structure": "a calculated one from the Alexandria database"}, "ground_state": {"method": "r²SCAN", "program": "dft", "energy_above_hull_meV_per_atom": 34, "magnetic_order": "none"}, "notes_on_the_results": {"notes": ["The free electrons' plasma energy is 3.20 eV (3.1 across c and 3.4 along c). The mean ε₁ first rises through zero at 0.62 eV, but with an ε₂ of 53 that is too damped to count as a plasmon. The lowest zero that is sharp, or has little loss, is the plasmon at 10.06 eV.", "The mean ε₂ of the transitions between bands is already over 1 at 0.3 eV, the lowest energy that is looked at, so no onset is given. A clear window, in which it stays under 1 just above the plasmon, is looked for only where the plasmon lies under 5 eV.", "At 633 nm, depending on the polarisation, it reflects 53% across c and 59% along c, a contrast of 6 points.", "The absorption of a small sphere of it in water has no strong, clear peak between 0.5 and 5 eV, but rises to 55 μm² per μm³ by 5 eV. The sphere's plasmon needs ε₁ near −3.5 and a small ε₂.", "From 0.51 eV to 0.80 eV, ε₁ is negative for one polarisation and positive for another, and that is the widest of several such stretches. But to count as hyperbolic it has to be larger in size than ε₂ in both, and no such range is 0.05 eV wide. Within that stretch it comes nearest at 0.69 eV, where ε is 11 + 53i across c and −8.1 + 40i along c."]}, "run_times": {"this_property": ["r²SCAN single point with independent-particle optics (18 atoms, 216 k-points, 327 bands, k·p interpolation between the k-points): 12 min on 4 vCPUs (Intel Xeon)."]}}